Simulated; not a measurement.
{"formula": "Ca4GeN4", "space_group": "P2_1/c", "property": "point defect", "of": {"defect": "Sm on Ca's site", "site": ["Ca", "4e", 0.0476, 0.0766, 0.3793]}, "method": {"name": "r²SCAN supercell at one k-point, searched from several starting structures in PBEsol, corrected for its size, and set against HSE06's band edges, with the 4f electrons of Sm held in the core, as many as Sm³⁺ has", "program": "VASP 6.6.1, with our DFT code for the band edges and the permittivity, and pydefect 0.10.1 for the correction", "known_error": "This sort of defect wasn't checked systematically, but donors' levels deeper than 0.1 eV were 0.4 eV from measured ones on average, and anion vacancies' 0.6 eV; any level at which the 4f shell of Sm gains or loses an electron is missing, and so is any charge that needs one; formation energies were 0.5 eV off for Schottky and Frenkel pairs, nearly all in halides, and a like calculation of neutral oxygen vacancies was 0.8 eV off."}, "notes": ["The remaining notes are on the crystal's structure and ground state.", "The gap in r²SCAN is typically 20 to 30% too narrow, by our tests."], "caution": "Some of these results are doubtful; see the notes after them.", "structure": {"cell": {"a": 9.232, "b": 6.027, "c": 11.107, "beta": 116.35}, "sites": [["Ca", "4e", 0.0476, 0.0766, 0.3793], ["Ca", "4e", 0.155, 0.0837, 0.1547], ["Ca", "4e", 0.3533, 0.656, 0.2303], ["Ca", "4e", 0.4222, 0.2443, 0.4557], ["Ge", "4e", 0.2304, 0.6405, 0.4473], ["N", "4e", 0.0884, 0.7466, 0.5144], ["N", "4e", 0.1643, 0.0846, 0.8135], ["N", "4e", 0.3024, 0.612, 0.8839], ["N", "4e", 0.4036, 0.5188, 0.6096]], "relaxed_in": "r²SCAN", "starting_structure": "a measured one from the Crystallography Open Database"}, "values": {"host_band_gap_eV": 2.46, "stable_charges": [1, 0], "transition_levels": [{"charges": "+1/0", "above_valence_band_eV": 2.43, "below_conduction_band_eV": 0.02, "kind": "shallow donor"}], "formation_energy_with_fermi_level_at_valence_band_top_eV": {"+1": -1.28, "0": 1.16}, "formation_energy_with_fermi_level_in_mid_gap_eV": -0.05, "growth_for_these_energies": {"favours_the_defect": "most", "chemical_potentials_from_elements_at_0_K_eV": {"Sm": -2.21, "Ca": -0.74}, "in_equilibrium_with": ["solid Ca₃GeN₃ from OQMD", "solid SmN from the Materials Project"]}}, "ground_state": {"method": "r²SCAN", "program": "our DFT code", "energy_above_hull_meV_per_atom": 0, "magnetic_order": "none"}, "notes_on_the_results": {"notes": ["Charges from +1 to −1 were calculated, in a supercell of 72 atoms whose images lie 11.0 Å apart. There, at one mean-value k-point, away from Γ, VASP relaxed twelve defect structures with PBEsol, and then, with r²SCAN, the best at each charge that the defect held. A relaxation stops, often at its first step in the second functional, once it is predicted to gain under 4 meV more in the first or 8 meV in the second, and that gain is counted. One that runs out of steps may have up to 50 meV left. The size correction (after Kumagai and Oba) uses a static permittivity of 13.9 to 17.0 by axis. Of three sites it is on the one that is lowest at a charge of +1, by 0.27 and 0.33 eV in PBEsol. Its other charges were started only there, and on another site its levels may differ. Of the four sites that Ca has, only three were calculated.", "Aligned by the mean electrostatic potential, HSE06's valence-band top lies 0.52 eV below r²SCAN's, and its conduction-band bottom 0.10 eV above r²SCAN's, whose gap is 1.84 eV with the supercell's settings. Unless it is said below, a deep level stays put while those edges move, so its depth changes by that edge's shift.", "The level (+1/0) is shallow: no deeper state of its electron was found by a search that began in PBEsol, and a hydrogen-like model with a calculated band mass of 0.39 free-electron masses binds it by roughly 0.024 eV.", "At a charge of +1, it has 5 N at 2.31 to 2.57 Å, where Ca had 5 N at 2.33 to 2.59 Å.", "The 4f electrons of Sm are held in the core, so any band edge, level or trapping that they would bring is left out. At a charge of −1 the extra electrons spread widely from each of the search's usual starting structures that settled in PBEsol, whose conduction band lies too low. So four distorted starting structures were relaxed again at a k-point where that band lies 0.43 eV higher. None gave a settled structure with those electrons localised in the gap. A DX centre isn't ruled out.", "N₂ is taken as no richer than at 1000 K and 1 bar, and all else is at 0 K. With the Fermi level less than 1.28 eV above the valence-band top its energy is below zero, so it would form until it had pushed the Fermi level back.", "Only the nearest neighbours are listed, so longer bonds may be left out. HSE06 often makes so wide a gap too narrow, by a few tenths of an eV or, in the widest, by over 2 eV, so levels may lie further from one edge or both than is given, and one just inside the true gap may be missed. The edges' error also passes into the formation energies of charged states, and of those with a shallow or localised carrier."]}, "run_times": {"this_property": ["Our DFT code, r²SCAN single point (36 atoms, 16 k-points): 25 s on 4 vCPUs (Intel Xeon 6975P-C).", "Our DFT code, HSE06 single point (36 atoms, 16 k-points): 2.5 min on 32 vCPUs (Intel Xeon).", "Our DFT code, r²SCAN single point with band energies (36 atoms, 50 k-points, bands at 4 k-points): 47 s on 4 vCPUs (Intel Xeon 6975P-C).", "Our DFT code, r²SCAN DFPT Γ-point phonons, permittivity and Born charges with their ground state (36 atoms, 36 k-points, further k-points of its own for the field's response): 10 s on one H100 GPU.", "pydefect, finite-size charge corrections, 11 runs: 2 to 3 s each on 4 vCPUs, summing to 30 s.", "Its runs, timed or not, include those on the perfect crystal, and any on an element, but not those behind its hull of competing phases."]}}